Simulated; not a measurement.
{"series": "Responses to fields and strains: Al0.67Sc0.33N with n La on cation sites, in a cell of 48 formula units, as a film at -3% strain", "what_changes": "the number n", "about": "These values are gathered from the members' own records, and the series may have further members that aren't given here. A pair of members is compared in the methods that have both. The methods disagree on it if two put it in opposite orders, each by more than any stated margin, and it's otherwise too close to tell if one is within that margin. Signs are counted likewise. A percentage is null where the mean size is within the margin. Agreement between methods doesn't show that they're right.", "quantities": [{"quantity": "the wurtzite phase's static permittivity along c", "methods_and_checks": ["DFT, for one domain at 0 K, from structures that the learned potential PET-MAD proposed. Each functional has its own relaxations. Against measurements, the static permittivity of stress-free cells in r²SCAN+rVV10 had errors of −35 to +15% (9 values) in AlN and its alloys."], "members": [{"member": "n = 0 (Al32Sc16N48)", "r²SCAN+rVV10": 11.16, "r²SCAN": 11.19, "PBEsol": 11.88, "LDA": 11.69}, {"member": "n = 4 (Al28Sc16La4N48)", "r²SCAN+rVV10": 13.88, "r²SCAN": 13.86, "PBEsol": 14.8, "LDA": 14.71}, {"member": "n = 8 (Al24Sc16La8N48)", "r²SCAN+rVV10": 16.1, "r²SCAN": 16.74, "PBEsol": 17.04, "LDA": 16.58}], "agreement": {"margin": 0.05, "all methods": {"on_each_member's_sign": {"agree": 3, "disagree": 0}, "on_each_pair's_order": {"agree": 3, "disagree": 0}}, "r²SCAN against r²SCAN+rVV10": {"on_each_member's_sign": {"agree": 3, "disagree": 0}, "on_each_pair's_order": {"agree": 3, "disagree": 0}, "mean_difference": 0.217, "mean_absolute_difference_as_percent_of_the_mean_size": 1.7, "mean_absolute_difference_in_changes_between_members_as_percent_of_their_mean_size": 13.4}, "PBEsol against r²SCAN+rVV10": {"on_each_member's_sign": {"agree": 3, "disagree": 0}, "on_each_pair's_order": {"agree": 3, "disagree": 0}, "mean_difference": 0.86, "mean_absolute_difference_as_percent_of_the_mean_size": 6.3, "mean_absolute_difference_in_changes_between_members_as_percent_of_their_mean_size": 4.5}, "LDA against r²SCAN+rVV10": {"on_each_member's_sign": {"agree": 3, "disagree": 0}, "on_each_pair's_order": {"agree": 3, "disagree": 0}, "mean_difference": 0.613, "mean_absolute_difference_as_percent_of_the_mean_size": 4.5, "mean_absolute_difference_in_changes_between_members_as_percent_of_their_mean_size": 7.1}}}, {"quantity": "the wurtzite phase's e33, in C/m²", "methods_and_checks": ["DFT, for one domain at 0 K, from structures that the learned potential PET-MAD proposed. Each functional has its own relaxations. Against measurements, the constants e of stress-free cells in r²SCAN+rVV10 had errors of −13 to +24% (14 values) in AlN and its alloys."], "members": [{"member": "n = 0 (Al32Sc16N48)", "r²SCAN+rVV10": 1.49, "r²SCAN": 1.41, "PBEsol": 1.56, "LDA": 1.68}, {"member": "n = 4 (Al28Sc16La4N48)", "r²SCAN+rVV10": 1.72, "r²SCAN": 1.63, "PBEsol": 1.84, "LDA": 1.98}, {"member": "n = 8 (Al24Sc16La8N48)", "r²SCAN+rVV10": 1.64, "r²SCAN": 1.83, "PBEsol": 1.76, "LDA": 1.74}], "agreement": {"margin": 0.015, "all methods": {"on_each_member's_sign": {"agree": 3, "disagree": 0}, "on_each_pair's_order": {"agree": 2, "disagree": 1}}, "r²SCAN against r²SCAN+rVV10": {"on_each_member's_sign": {"agree": 3, "disagree": 0}, "on_each_pair's_order": {"agree": 2, "disagree": 1}, "mean_difference": 0.00667, "mean_absolute_difference_as_percent_of_the_mean_size": 7.4, "mean_absolute_difference_in_changes_between_members_as_percent_of_their_mean_size": 121.7}, "PBEsol against r²SCAN+rVV10": {"on_each_member's_sign": {"agree": 3, "disagree": 0}, "on_each_pair's_order": {"agree": 3, "disagree": 0}, "mean_difference": 0.103, "mean_absolute_difference_as_percent_of_the_mean_size": 6.4, "mean_absolute_difference_in_changes_between_members_as_percent_of_their_mean_size": 21.7}, "LDA against r²SCAN+rVV10": {"on_each_member's_sign": {"agree": 3, "disagree": 0}, "on_each_pair's_order": {"agree": 3, "disagree": 0}, "mean_difference": 0.183, "mean_absolute_difference_as_percent_of_the_mean_size": 11.3, "mean_absolute_difference_in_changes_between_members_as_percent_of_their_mean_size": 69.6}}}, {"quantity": "the wurtzite phase's d33 with its plane clamped, in pm/V", "methods_and_checks": ["DFT, for one domain at 0 K, from structures that the learned potential PET-MAD proposed. Each functional has its own relaxations. Against measurements, the constants d of stress-free cells in r²SCAN+rVV10 had errors of −22 to +28% (9 values) in AlN and its alloys."], "members": [{"member": "n = 0 (Al32Sc16N48)", "r²SCAN+rVV10": 5.08, "r²SCAN": 4.77, "PBEsol": 5.77, "LDA": 6.07}, {"member": "n = 4 (Al28Sc16La4N48)", "r²SCAN+rVV10": 6.65, "r²SCAN": 6.3, "PBEsol": 7.67, "LDA": 7.96}, {"member": "n = 8 (Al24Sc16La8N48)", "note": "Its own record lists a doubt. The wurtzite phase's softest strain has a modulus of 42 GPa in r²SCAN+rVV10, 26 GPa in r²SCAN, 37 GPa in PBEsol and 41 GPa in LDA, so the constants d that involve it are uncertain.", "r²SCAN+rVV10": 7.12, "r²SCAN": 8.44, "PBEsol": 8.2, "LDA": 7.52}], "agreement": {"margin": 0.05, "all methods": {"on_each_member's_sign": {"agree": 3, "disagree": 0}, "on_each_pair's_order": {"agree": 2, "disagree": 1}}, "r²SCAN against r²SCAN+rVV10": {"on_each_member's_sign": {"agree": 3, "disagree": 0}, "on_each_pair's_order": {"agree": 3, "disagree": 0}, "mean_difference": 0.22, "mean_absolute_difference_as_percent_of_the_mean_size": 10.5, "mean_absolute_difference_in_changes_between_members_as_percent_of_their_mean_size": 81.9}, "PBEsol against r²SCAN+rVV10": {"on_each_member's_sign": {"agree": 3, "disagree": 0}, "on_each_pair's_order": {"agree": 3, "disagree": 0}, "mean_difference": 0.93, "mean_absolute_difference_as_percent_of_the_mean_size": 14.8, "mean_absolute_difference_in_changes_between_members_as_percent_of_their_mean_size": 19.1}, "LDA against r²SCAN+rVV10": {"on_each_member's_sign": {"agree": 3, "disagree": 0}, "on_each_pair's_order": {"agree": 2, "disagree": 1}, "mean_difference": 0.9, "mean_absolute_difference_as_percent_of_the_mean_size": 14.3, "mean_absolute_difference_in_changes_between_members_as_percent_of_their_mean_size": 44.6}}}, {"quantity": "the wurtzite phase's thickness coupling kt², in %", "methods_and_checks": ["DFT, for one domain at 0 K, from structures that the learned potential PET-MAD proposed. Each functional has its own relaxations. Against measurements, the coupling of stress-free cells in r²SCAN+rVV10 had errors of −4 to +94% (7 values) in AlN and its alloys."], "members": [{"member": "n = 0 (Al32Sc16N48)", "r²SCAN+rVV10": 7.1, "r²SCAN": 6.4, "PBEsol": 7.9, "LDA": 9.0}, {"member": "n = 4 (Al28Sc16La4N48)", "r²SCAN+rVV10": 8.5, "r²SCAN": 7.7, "PBEsol": 9.7, "LDA": 10.8}, {"member": "n = 8 (Al24Sc16La8N48)", "r²SCAN+rVV10": 7.6, "r²SCAN": 9.4, "PBEsol": 8.7, "LDA": 8.2}], "agreement": {"margin": 0.15, "all methods": {"on_each_member's_sign": {"agree": 3, "disagree": 0}, "on_each_pair's_order": {"agree": 1, "disagree": 2}}, "r²SCAN against r²SCAN+rVV10": {"on_each_member's_sign": {"agree": 3, "disagree": 0}, "on_each_pair's_order": {"agree": 2, "disagree": 1}, "mean_difference": 0.1, "mean_absolute_difference_as_percent_of_the_mean_size": 14.2, "mean_absolute_difference_in_changes_between_members_as_percent_of_their_mean_size": 185.7}, "PBEsol against r²SCAN+rVV10": {"on_each_member's_sign": {"agree": 3, "disagree": 0}, "on_each_pair's_order": {"agree": 3, "disagree": 0}, "mean_difference": 1.03, "mean_absolute_difference_as_percent_of_the_mean_size": 13.4, "mean_absolute_difference_in_changes_between_members_as_percent_of_their_mean_size": 28.6}, "LDA against r²SCAN+rVV10": {"on_each_member's_sign": {"agree": 3, "disagree": 0}, "on_each_pair's_order": {"agree": 2, "disagree": 1}, "mean_difference": 1.6, "mean_absolute_difference_as_percent_of_the_mean_size": 20.7, "mean_absolute_difference_in_changes_between_members_as_percent_of_their_mean_size": 121.4}}}, {"quantity": "the wurtzite phase's C33, in GPa", "methods_and_checks": ["DFT, for one domain at 0 K, from structures that the learned potential PET-MAD proposed. Each functional has its own relaxations. Against measurements, the stiffness of stress-free cells in r²SCAN+rVV10 had errors of −16 to +14% (19 values) in AlN and its alloys."], "members": [{"member": "n = 0 (Al32Sc16N48)", "r²SCAN+rVV10": 294.0, "r²SCAN": 296.0, "PBEsol": 271.0, "LDA": 277.0}, {"member": "n = 4 (Al28Sc16La4N48)", "r²SCAN+rVV10": 259.0, "r²SCAN": 259.0, "PBEsol": 240.0, "LDA": 249.0}, {"member": "n = 8 (Al24Sc16La8N48)", "r²SCAN+rVV10": 230.0, "r²SCAN": 217.0, "PBEsol": 215.0, "LDA": 231.0}], "agreement": {"margin": 1.5, "all methods": {"on_each_member's_sign": {"agree": 3, "disagree": 0}, "on_each_pair's_order": {"agree": 3, "disagree": 0}}, "r²SCAN against r²SCAN+rVV10": {"on_each_member's_sign": {"agree": 3, "disagree": 0}, "on_each_pair's_order": {"agree": 3, "disagree": 0}, "mean_difference": -3.67, "mean_absolute_difference_as_percent_of_the_mean_size": 1.9, "mean_absolute_difference_in_changes_between_members_as_percent_of_their_mean_size": 23.4}, "PBEsol against r²SCAN+rVV10": {"on_each_member's_sign": {"agree": 3, "disagree": 0}, "on_each_pair's_order": {"agree": 3, "disagree": 0}, "mean_difference": -19.0, "mean_absolute_difference_as_percent_of_the_mean_size": 7.3, "mean_absolute_difference_in_changes_between_members_as_percent_of_their_mean_size": 12.5}, "LDA against r²SCAN+rVV10": {"on_each_member's_sign": {"agree": 3, "disagree": 0}, "on_each_pair's_order": {"agree": 3, "disagree": 0}, "mean_difference": -8.67, "mean_absolute_difference_as_percent_of_the_mean_size": 3.6, "mean_absolute_difference_in_changes_between_members_as_percent_of_their_mean_size": 28.1}}}]}